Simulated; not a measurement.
{"formula": "SrTaO2N", "space_group": "Cc", "property": "Pockels effect", "method": {"name": "r²SCAN perturbation theory for χ⁽²⁾, the Raman tensors, the Born charges and the vibrations at Γ, in a clamped cell at 0 K and at low optical frequency", "program": "The DFT code, with our own scripts for combining those by Veithen, Gonze and Ghosez's formula", "known_error": "In our tests on ten bulk crystals with gaps over 1.5 eV in r²SCAN, a main entry was typically 16% from the measured one and 0.6 to 1.3 times it, but three or four times off against films of AlN and GaN, and other entries were rougher."}, "notes": ["r is in Voigt's notation, with x along a, y along b and z normal to both. Symmetry gives the entries that aren't listed, and all change sign in the inverted crystal.", "Each largest value is over all polarisations of the light and directions of the field. The field's sense, which isn't given, is the one that makes r positive, and its parts' signs follow that.", "A field E changes the refractive index n by −n³rE/2.", "The electrons' and the ions' parts are given for the six largest entries only.", "The values leave out spin–orbit coupling.", "The remaining notes are on the crystal's structure and ground state.", "The gap in r²SCAN is typically 20 to 30% too narrow, by our tests."], "values": {"largest_r_pm_per_V": 69.0, "largest_n3r_pm_per_V": 1265, "largest_n3r_over_the_permittivity_along_the_field_pm_per_V": 17.3, "of_the_largest_r": {"light_polarised": "at θ = 41° from z and φ = 180° from x", "field": "at θ = 53° from z and φ = 180° from x", "electrons_part_pm_per_V": 2.14, "ions_part_pm_per_V": 66.9, "clamped_permittivity_along_the_field": 84.3, "vibrations_that_give_most": [{"frequency_cm-1": 195, "part_pm_per_V": 25.2, "kinetic_energy": "39% on O, 31% on Ta and 30% on N"}, {"frequency_cm-1": 62, "part_pm_per_V": 21.0, "kinetic_energy": "61% on O, 23% on Sr and 14% on N"}, {"frequency_cm-1": 202, "part_pm_per_V": 10.9, "kinetic_energy": "44% on O, 31% on N and 21% on Ta"}]}, "of_the_largest_n3r_over_the_permittivity": {"light_polarised": "along c", "field": "at θ = 20° from z and φ = 180° from x", "refractive_index": 2.639, "r_pm_per_V": 58.2, "electrons_part_pm_per_V": 2.07, "ions_part_pm_per_V": 56.1, "clamped_permittivity_along_the_field": 61.7, "vibrations_that_give_most": [{"frequency_cm-1": 195, "part_pm_per_V": 16.3, "kinetic_energy": "39% on O, 31% on Ta and 30% on N"}, {"frequency_cm-1": 202, "part_pm_per_V": 14.6, "kinetic_energy": "44% on O, 31% on N and 21% on Ta"}]}, "r_pm_per_V": {"r33": 36.3, "r11": -29.4, "r31": -28.7, "r51": 26.1, "r13": 21.0, "r21": -19.2, "r23": 16.3, "r42": 15.9, "r62": -12.7, "r53": -12.3}, "electrons_parts_pm_per_V": {"r33": 1.2, "r11": -0.36, "r31": -0.61, "r51": 0.89, "r13": 0.95, "r21": -0.3}, "ions_parts_pm_per_V": {"r33": 35.1, "r11": -29.1, "r31": -28.1, "r51": 25.2, "r13": 20.0, "r21": -18.9}, "refractive_indices_for_light_polarised": {"at θ = 55° from z and φ = 0° from x": 2.279, "along b": 2.468, "along c": 2.639}}, "structure": {"cell": {"a": 9.792, "b": 5.763, "c": 5.744, "beta": 125.68}, "sites": [["Sr", "4a", 0, 0.2493, 0], ["Ta", "4a", 0.2479, 0.2666, 0.7511], ["O", "4a", 0.2151, 0.0046, 0.4352], ["O", "4a", 0.4929, 0.1993, 0.971], ["N", "4a", 0.267, 0.4959, 0.0048]], "relaxed_in": "r²SCAN", "starting_structure": "a calculated one from the Open Quantum Materials Database"}, "ground_state": {"method": "r²SCAN", "program": "dft", "energy_above_hull_meV_per_atom": 0, "magnetic_order": "none"}, "notes_on_the_results": {"notes": ["The electrons' response keeps r²SCAN's own gap, which is about 1.7 eV on its k-mesh, though a mesh can miss the band edges. The cell is clamped, as above its acoustic resonances, so the part that a piezoelectric strain adds is left out.", "The product n³r is largest for about the same light and field as r.", "The remaining notes are on the crystal's structure and ground state.", "The crystal's relaxation began in space group P1 with 10 atoms in the primitive cell, and ended within 0.03 Å of the higher symmetry of space group Cc."]}, "run_times": {"this_property": ["r²SCAN DFPT Raman tensors and χ⁽²⁾ with their ground state (10 atoms, 4×4×4 k-mesh, 7×7×7 k-mesh for the density and further k-points of its own for the field's response): 3.7 min on 16 vCPUs (AMD EPYC).", "r²SCAN DFPT Γ-point phonons, permittivity and Born charges with their ground state (10 atoms, 5×5×5 k-mesh, further k-points of its own for the field's response): 48 s on 16 vCPUs (AMD EPYC).", "r²SCAN DFPT Γ-point phonons with their ground state (10 atoms, 8×8×8 k-mesh): 60 s on 16 vCPUs (AMD EPYC).", "Together these used 87 vCPU-minutes."]}}